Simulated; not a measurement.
{"formula": "C32H36Al2Cl2CrN2S2", "space_group": "P-1", "property": "orbital make-up of the electronic states", "method": {"name": "r²SCAN+rVV10, with Löwdin's projections of the states", "program": "our DFT code", "known_error": "In our tests on 61 crystals, our DFT code and VASP agreed within 0.05 eV on a centre and 1 point on a share nine times in ten, but another choice of orbitals often changes a share by 10 to 60% of itself, and typically moves a centre by 0.1 eV, or by 0.3 for an early metal's d and 0.7 for a metal's p."}, "notes": ["Our DFT code projects the states on free atoms' orbitals, made orthogonal by Löwdin's method, and our own script averages over energy, so counts and shares are approximate.", "A shell's centre is the mean energy of the middle 80% of its filled states, over all its element's atoms, and its marks are the means around their 10% and 90% points. Its count includes its share of the bonds, so a formally empty shell has one too.", "Energies are from the valence-band top, and states are counted down to −12 eV. A shell may have gaps between its marks, so its centre is a mean and needn't be a level. Weight in a distant band can pull a mark far out, and the centre too.", "The shares of the highest filled and the lowest empty state are means over any states that are degenerate with them. Those within 0.3 eV can differ, since a flatter band nearby can outweigh that state.", "The rest of the states lies in shells that aren't named, such as most elements' outer s, or in no orbital, as between the atoms. Most metals' empty p shells aren't projected on, so their neighbours' counts and shares take in part of that weight.", "The remaining notes are on the crystal's structure and ground state.", "Without a U, the gap in r²SCAN+rVV10 of a compound with moments on an open d shell can be several times too narrow.", "r²SCAN+rVV10 can choose the wrong magnetic order, or give one to a crystal that really has none."], "caution": "Some of these results are doubtful; see the notes after them.", "values": {"filled_shells": {"N 2p": {"electrons_per_atom": 3.9, "centre_eV": -5.22, "lower_mark_eV": -9.4, "upper_mark_eV": -1.5}, "H 1s": {"electrons_per_atom": 0.7, "centre_eV": -5.55, "lower_mark_eV": -10.2, "upper_mark_eV": -2.7}, "Cr 3d": {"electrons_per_atom": 4.5, "centre_eV": -1.18, "lower_mark_eV": -4.4, "upper_mark_eV": -0.4}, "Al 3p": {"electrons_per_atom": 1.0, "centre_eV": -3.29, "lower_mark_eV": -8.6, "upper_mark_eV": -0.6}, "C 2p": {"electrons_per_atom": 2.9, "centre_eV": -4.74, "lower_mark_eV": -9.2, "upper_mark_eV": -1.3}, "S 3p": {"electrons_per_atom": 3.9, "centre_eV": -3.33, "lower_mark_eV": -7.3, "upper_mark_eV": -0.2}, "Cl 3p": {"electrons_per_atom": 5.4, "centre_eV": -3.83, "lower_mark_eV": -5.4, "upper_mark_eV": -2.5}}, "shares_within_0.3_eV_of_the_valence_band_top_percent": {"C 2p": 49, "S 3p": 34, "N 2p": 8, "Cr 3d": 2, "Al 3p": 2, "H 1s": 1, "the rest": 3}, "shares_within_0.3_eV_of_the_conduction_band_bottom_percent": {"Cr 3d": 62, "Cl 3p": 14, "N 2p": 9, "C 2p": 3, "Al 3p": 1, "H 1s": 1, "the rest": 12}, "shares_of_the_highest_filled_state_percent": {"C 2p": 44, "S 3p": 42, "N 2p": 5, "Cr 3d": 3, "Al 3p": 1, "H 1s": 1, "the rest": 3}, "shares_of_the_lowest_empty_state_percent": {"Cr 3d": 62, "Cl 3p": 14, "N 2p": 8, "C 2p": 2, "Al 3p": 1, "H 1s": 1, "the rest": 12}, "other_spins_edge_below_the_valence_band_top_eV": 0.02, "other_spins_edge_above_the_conduction_band_bottom_eV": 0.73, "top_and_bottom_have_opposite_spins": false}, "structure": {"cell": {"a": 9.159, "b": 9.781, "c": 9.785, "alpha": 106.31, "beta": 94.19, "gamma": 107.3}, "sites": [["N", "2i", 0.0276, 0.2168, 0.1442], ["H", "2i", 0.0346, 0.1662, 0.558], ["H", "2i", 0.1354, 0.3721, 0.8015], ["H", "2i", 0.15, 0.3293, 0.5295], ["H", "2i", 0.1889, 0.8902, 0.1004], ["H", "2i", 0.1958, 0.0198, 0.4103], ["H", "2i", 0.2651, 0.7191, 0.6569], ["H", "2i", 0.2815, 0.8493, 0.5636], ["H", "2i", 0.2838, 0.1431, 0.0776], ["H", "2i", 0.3213, 0.1948, 0.4087], ["H", "2i", 0.3011, 0.1574, 0.5738], ["H", "2i", 0.3331, 0.5012, 0.025], ["H", "2i", 0.3559, 0.7606, 0.1744], ["H", "2i", 0.3903, 0.9346, 0.8913], ["H", "2i", 0.4, 0.0652, 0.7977], ["H", "2i", 0.408, 0.6603, 0.4168], ["H", "2i", 0.3805, 0.4407, 0.6545], ["H", "2i", 0.4461, 0.6999, 0.8262], ["H", "2i", 0.5119, 0.9445, 0.7604], ["Cr", "1a", 0, 0, 0], ["Al", "2i", 0.0535, 0.8411, 0.6886], ["C", "2i", 0.0543, 0.5599, 0.8244], ["C", "2i", 0.0672, 0.7066, 0.9066], ["C", "2i", 0.1038, 0.206, 0.4809], ["C", "2i", 0.1486, 0.4859, 0.8671], ["C", "2i", 0.1768, 0.777, 0.0329], ["C", "2i", 0.1888, 0.3104, 0.193], ["C", "2i", 0.2273, 0.4576, 0.2879], ["C", "2i", 0.2373, 0.1414, 0.4679], ["C", "2i", 0.2587, 0.5584, 0.9924], ["C", "2i", 0.2638, 0.8338, 0.6689], ["C", "2i", 0.272, 0.7037, 0.0755], ["C", "2i", 0.3087, 0.256, 0.1528], ["C", "2i", 0.3815, 0.5469, 0.3429], ["C", "2i", 0.3986, 0.9502, 0.7852], ["C", "2i", 0.4629, 0.3447, 0.2073], ["C", "2i", 0.4995, 0.4899, 0.3028], ["S", "2i", 0.077, 0.5275, 0.3398], ["Cl", "2i", 0.0945, 0.0922, 0.8143]], "relaxed_in": "r²SCAN+rVV10", "starting_structure": "a measured one from the Crystallography Open Database"}, "ground_state": {"method": "r²SCAN+rVV10", "program": "our DFT code", "energy_above_hull_meV_per_atom": 220, "magnetic_order": "ferromagnetic", "kind_of_order_is_decided_in_this_method": false}, "notes_on_the_results": {"notes": ["What a shell has below the lowest energy that is counted, as in the 2s bands of N, O and F, is left out, so its count can be short. That limit may run through a band here, so the marks and centres of H 1s may depend on it.", "The remaining notes are on the crystal's structure and ground state.", "Its volume ends 6% smaller than in the measured structure from which it began. The calculation leaves out thermal and zero-point expansion.", "The magnetic order is undecided, since the lowest states are too close to rank with confidence. The spins lie 9.2 Å or more apart and hardly couple, so they would be paramagnetic at all but the lowest temperatures."]}, "run_times": {"this_property": ["Our DFT code, r²SCAN+rVV10 single point with density of states (77 atoms, 3×3×3 k-mesh, 294-point k-mesh for the density of states, spin-polarised): 11 min on 16 vCPUs (Intel Xeon)."]}}